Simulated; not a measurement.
{"title": "A matched pair for the selective deposition of Ru: RuCp₂, with aniline as the inhibitor, on TiN(100) and on SiO₂", "precursor": "RuCp₂ [bis(cyclopentadienyl)ruthenium]", "inhibitor": "aniline", "co-reactant": "H₂ [hydrogen]", "series": ["Selective deposition: each precursor, after aniline, on two surfaces. The first is bare TiN(100), and the second is amorphous SiO₂ with 4.1 OH per nm²", "Selective deposition: RuCp₂ [bis(cyclopentadienyl)ruthenium], after each inhibitor, on two surfaces. The first is bare TiN(100), and the second is amorphous SiO₂ with 4.1 OH per nm²"], "method": "Plane-wave PAW DFT, on periodic slabs. Learned potentials quenched any glass and proposed the poses and paths, and r²SCAN+rVV10 refined the lowest, so it gives the structures, bond lengths and charges. The other functionals' energies are single points on those structures, with hybrids only where the slab has a gap. A lower pose or path may exist, and only a few sorts of first reaction were searched. On a layer those were up to three sorts at what is left of the surface, and one attack on the inhibitor.", "known_errors": "Such calculations failed our test of whether they predict a measured selectivity. A kinetic rule, which we fixed beforehand, turned their energies into a call of growth on one surface, on the other, or with no selectivity. It was right for 22 of 50 published cases (44%), where always saying “no selectivity” is right for 25. Of the 25 selective cases it got 6 and had 3 backwards, and it called 9 of the other 25 selective. Where all the functionals agreed it was right for 19 of 38. On 24 further cases it got 11, as does that same guess. This tests the slabs, the energies and that rule together, and says nothing of any one energy's accuracy. The simpler comparisons of rates that are given here weren't tested themselves, and neither they nor the methods' agreement should be read as a forecast of whether or where a film grows. Each surface is one small, ideal patch, which is taken to stay as it is. A rate is that of the most reactive site that was found, however scarce, so a face with few such sites can seem as reactive as one with many. Steps, grain boundaries, dirt, later reactions, the precursor's decomposition in the gas and the growth of nuclei are left out, so a ratio of first steps' rates isn't a film's selectivity. This method's transition states missed our check against measurements: r²SCAN+rVV10 put 18 of 19, mostly of small molecules on silicon and metals, lower against the gas than experiments do, and was off by 0.38 eV on average (76% of their mean size, or 3.7 decades in a rate at 250 °C), and rev-vdW-DF2 by 0.30 eV (59%). A second check judged r²SCAN+rVV10's mean errors by pass marks that we fixed beforehand. Its measurements are mostly of small molecules, and its desorptions mostly of weakly bound ones, near 200 K. The 55 free-energy barriers to desorption from metals were 22% off, mostly too high, which passes, but is no better than guessing one value for all (rev-vdW-DF2 was 30% off, mostly too low, and misses). Without Au and Ag r²SCAN+rVV10's error is 32%, which would miss. The 31 on bare oxides and graphite were 18% off, which passes (rev-vdW-DF2 was 29% off, and misses). The 20 prefactors of desorption were 1.5 decades off, mostly too high, which only just passes, but is no better than guessing one value for all. The 16 free-energy barriers to a first reaction on metals were 26% off, mostly too low, which misses (rev-vdW-DF2 was 26% off, mostly too low, and misses). The 14 free-energy barriers to a layer's decomposition on metals were 51% off, mostly too high, which misses, and is no better than guessing one value for all (rev-vdW-DF2 was 50% off, and misses). The worst was four times too high, in a perfect layer that left its fragments no free site, and 3 more layers gave no value. The 10 chances that a precursor reacts at a collision were 4.2 decades off, too high in 8, which misses, and is no better than guessing one value for all (rev-vdW-DF2 was 4.0 decades off, too high in 8, and misses). About half of those references are our estimates from the dose that saturates a face, whereas the calculation is for its best site. The 12 chances that H₂ or CH₄ reacts at a collision with a metal were 1.6 decades off, too high in 12, which passes (rev-vdW-DF2 was 1.0 decades off, too high in 10, and passes). The 43 full layers' densities were 27% off, which misses. On metals the outcome was right for 42 of 43 molecules that react on heating, and 18 of 27 that leave whole, which misses. Another 5 of its slowest cases hadn't ended. No rate was checked for a precursor of Mo, Ru or Hf, on a native oxide, or for any precursor on a layer. The SiO₂ slab isn't in its lowest form. The values here count from the slab as it was prepared, unless they say otherwise.", "definitions": "Energies are electronic ones, in eV, with no zero-point term. A binding energy, a top and a reaction energy count from the surface and the molecule apart, and are negative where they lie lower. A reaction's top is its highest saddle, or what stands in for one, and its products may lie higher still. Its barrier is that top above the whole molecule's bound state, as it's given. No barrier was searched between that state and the gas or a path's start, so the desorption barrier is taken as the binding's size. A reaction's values are those of the site where its path was followed, and its product may lie lower at another. A table of the fastest reaction's rates takes each method's own fastest at each temperature. But on a layer each reaction's way in from the gas was followed too, and gives the top where it's the harder step. A layer's loss counts from the intact layer, with any co-reactant apart. It's that of one of the better-held molecules, so a weaker one may go sooner, and the last ones later. A method that has no value for it is given r²SCAN+rVV10's in the fates. Those and the uptakes are a freshly dosed layer's, before any co-reactant. A star marks what is bound to the surface, and ·H a molecule or ligand that has taken up a hydrogen.", "rates": {"about": "Rates are by transition-state theory, from each named method's energies on r²SCAN+rVV10's structures, with a value for each temperature. The spread is the range of the methods' logarithms. rev-vdW-DF2 and optB88-vdW are close kin, so their agreement shows little. Gases are ideal, with their translation, rigid rotation, symmetry number and spin. Calculated vibrations are r²SCAN+rVV10's harmonic ones, of the whole molecule and of the surface's light atoms that it engages. A small imaginary one counts as real, and any under 50 cm⁻¹ is raised to that. Estimated vibrations come from a rule of ours, which turns a gas's rigid motions into soft vibrations and is fitted to calculated ones, so their prefactors are only typical ones. On 919 calculated states, most of them outside that fit, it misses the free energy's thermal part by 12% on average (about 13-fold in a rate at 280 °C), and by far more with bulky ligands, so it's shifted to match a like calculated state where there is one. For a bulky precursor that is bonded or reacting on an insulator's layer, that shift instead comes from fits of ours to how tightly its structure is held, made on about 4,000 calculated states. With each face left out in turn, they miss those states' thermal part by 5% on average (about threefold in a rate at 250 °C). They're less sure in the most crowded states, and at a top that is no saddle. On a conductor's layer the same fits are used, and are less sure, since they were made on insulators. They're corrected there by half of their mean miss on the clean face, for that precursor or else for others. Every site is taken to cover 0.2 nm², to match the calculated one, to ignore its neighbours and to trap each molecule that strikes it while it's empty. Desorption follows from that by detailed balance. “At once” marks a constant over kT/h, about 10¹³ s⁻¹, where this theory fails and no spread is given. A reaction's rate is how fast an unreacted site is converted for good, if that were its only reaction. A product can fall back until its by-product leaves, or until a further step uses it up, which is assumed to take a second. Only the time that a site spends unreacted is counted, so a rate can exceed that step's. A layer's group that leaves as a molecule counts as lost only once it's in the gas. An H atom that splits off an arriving molecule on a metal is assumed not to return. The rate includes the wait for a molecule, so it can't exceed the collisions, and methods that all reach that limit may still differ on the barrier. Tunnelling, other conformers and a weakly bound molecule's free gliding are left out, so the spread isn't the whole error. These are single steps on an ideal face, and not rates of growth.", "celsius": [150, 250, 350], "pressures_Pa": {"precursor": 10, "inhibitor": 100, "co-reactant": 100}}, "surfaces": {"TiN(100)": {"is": "bare TiN(100)", "work_function_eV": {"r²SCAN+rVV10": 2.79}}, "SiO₂": {"is": "amorphous SiO₂ with 4.1 OH per nm²", "note": "This is one patch of 1.5 nm² of one glass, whose sites differ from each other and from other patches'. It has strained small rings, and hollows about 5 Å deep.", "slab's_band_edges_from_the_vacuum_eV": {"r²SCAN+rVV10": {"highest_filled": -8.15, "lowest_empty": -1.93}, "HSE06-D3(BJ)": {"highest_filled": -9.09, "lowest_empty": -1.75}}}}, "inhibitor_on_the_clean_surfaces": {"TiN(100)": {"whole_molecule": {"shortest_distances_Å": {"its N to the face's Ti": 2.37}, "bader_charge_of_the_bound_molecule_e": -0.05, "binding_energy_eV": {"r²SCAN+rVV10": -1.35, "rev-vdW-DF2": -1.16, "optB88-vdW": -1.31, "spread": "0.19 eV (14%)"}, "vibrations": "calculated", "desorption": {"log10_prefactor_per_second_at_250_C": 17.6, "log10_rate_constant_per_second": {"r²SCAN+rVV10": [2.8, 5.7, 7.6], "rev-vdW-DF2": [5.0, 7.5, 9.1], "optB88-vdW": [3.2, 6.0, 7.9], "spread": [2.2, 1.8, 1.5]}}}, "fastest_reaction_by_r²SCAN+rVV10_at_250_C": {"equation": "aniline → NHPh* + H*, by N–H scission, with the H going to the face's N", "doubts": ["Some of these results are doubtful; see the notes after them."], "sort": "scission of its N–H bond at the face's N", "lengths_at_its_top_Å": {"N–H, parting": 1.37, "H–N, forming": 1.25}, "bader_charge_of_the_gas's_atoms_at_its_end_e": -0.31, "reaction_energy_eV": {"r²SCAN+rVV10": -0.71, "rev-vdW-DF2": -0.42, "optB88-vdW": -0.57, "spread": "0.29 eV (41%)"}, "vibrations": "calculated and estimated", "log10_prefactor_per_second_at_250_C": 12.7, "notes_on_the_results": {"doubts": ["By r²SCAN+rVV10 at 250 °C its H could return within a second, so its rate holds only if that H is carried off."]}}, "other_reactions": [{"equation": "aniline → C₆H₆N* + H*, by C–H scission, on the face's metal atoms", "doubts": ["Some of these results are doubtful; see the notes after them."], "r²SCAN+rVV10": {"reaction_energy_eV": -0.55}, "notes_on_the_results": {"doubts": ["Its reaction energy is that of a lower form of the product, to which no way was calculated."]}}, {"equation": "aniline → C₆H₆N* + H*, by C–H scission, with the H going to the face's N", "r²SCAN+rVV10": {"reaction_energy_eV": -0.03}, "notes_on_the_results": {"doubts": ["At 250 °C its product mostly falls back."]}}]}, "SiO₂": {"cell": "1.45 nm², 101 atoms before the gas, 1×1 k-points and 540 eV", "whole_molecule": {"shortest_distances_Å": {"its N to the face's H": 1.73}, "bader_charge_of_the_bound_molecule_e": 0.11, "binding_energy_eV": {"r²SCAN+rVV10": -1.13, "rev-vdW-DF2": -1.03, "optB88-vdW": -1.3, "HSE06-D3(BJ)": -1.16, "ωB97M-V": -1.17, "spread": "0.27 eV (24%)"}, "vibrations": "calculated", "desorption": {"log10_prefactor_per_second_at_250_C": 17.4, "log10_rate_constant_per_second": {"r²SCAN+rVV10": [7.5, 9.0], "rev-vdW-DF2": [6.3, 8.5, 9.9], "optB88-vdW": [5.8, 7.7], "HSE06-D3(BJ)": [7.2, 8.8], "ωB97M-V": [7.1, 8.7]}}}, "fastest_reaction_by_r²SCAN+rVV10_at_250_C": {"equation": "OH* + aniline → NHPh* + H₂O", "doubts": ["Some of these results are doubtful; see the notes after them."], "sort": "condensation of its N–H with the face's O–H group", "lengths_at_its_top_Å": {"N–H, parting": 1.34, "O–H, parting": 1.34, "Si–N, forming": 1.85, "H–O, forming": 1.18}, "desorption_barrier_of_the_by_product_eV": {"r²SCAN+rVV10": 0.5, "rev-vdW-DF2": 0.38, "optB88-vdW": 0.46, "HSE06-D3(BJ)": 0.39, "ωB97M-V": 0.47, "spread": "0.12 eV (24%)"}, "vibrations": "calculated", "log10_prefactor_per_second_at_250_C": 11.8, "notes_on_the_results": {"doubts": ["An approximate top stands in for its transition state, so its rate is rough.", "Its top is a saddle that a separate search of ours found, and wasn't converged again here."]}}, "other_reactions": [{"equation": "aniline → NHPh* + H*, by N–H scission, opening one of the face's Si–O bonds", "r²SCAN+rVV10": {"reaction_energy_eV": -0.46}, "notes_on_the_results": {"doubts": ["At 250 °C its product mostly falls back."]}}]}}, "inhibitor_layers": {"TiN(100)": {"form": "a layer of C₆H₆N from aniline, held by N–Ti bonds (aniline → C₆H₆N* + ½ H₂)", "doubts": ["Some of these results are doubtful; see the notes after them."], "molecules_in_the_cell": 8, "height_Å": 6.5, "bonds_to_the_face": {"N–Ti": {"for_each_molecule": 1.0, "mean_Å": 1.97}}, "share_of_the_face_hidden_from_above": 0.92, "widest_opening_from_above_Å": 0.9, "widest_opening_with_one_missing_Å": 2.0, "energy_of_adding_the_first_eV": {"r²SCAN+rVV10": -1.27, "rev-vdW-DF2": -0.99, "optB88-vdW": -1.19, "spread": "0.28 eV (22%)"}, "loss_by_H₂": {"equation": "C₆H₆N* + H₂ → aniline + H*", "note": "In r²SCAN+rVV10 its top is crossed far faster than this, and the rate is set by the escape of what leaves.", "reaction_energy_with_the_by_product_adsorbed_eV": {"r²SCAN+rVV10": -0.02, "rev-vdW-DF2": 0.06, "optB88-vdW": 0.09, "spread": "0.11 eV"}, "reaction_energy_with_the_by_product_in_the_gas_eV": {"r²SCAN+rVV10": 1.66, "rev-vdW-DF2": 1.6, "optB88-vdW": 1.86, "spread": "0.26 eV (16%)"}, "vibrations": "calculated", "log10_rate_per_molecule_per_second": {"r²SCAN+rVV10": [-11.3, -7.4, -4.8], "rev-vdW-DF2": [-10.7, -6.9], "optB88-vdW": [-13.8, -9.4, -6.5]}}, "notes_on_the_results": {"doubts": ["The program warned of the cell with 4 molecules (density in vacuum).", "The program warned of the cell with 5 molecules (density in vacuum).", "The program warned of the cell with 6 molecules (density in vacuum).", "The program warned of the cell with 7 molecules (density in vacuum).", "The program warned of the cell with 8 molecules (density in vacuum).", "The program warned of the cell with 9 molecules (density in vacuum).", "The program warned of the layer with a hole (density in vacuum)."]}}, "SiO₂": {"form": "a layer of C₆H₆N from aniline, held by N–Si bonds, in place of some of the face's OH (aniline + OH* → C₆H₆N* + H₂O)", "molecules_in_the_cell": 5, "molecules_per_nm2": 3.4, "bonds_to_the_face": {"N–Si": {"mean_Å": 1.7}}, "hydrogen_bonds": {"the face's O–H to its N": {"for_each_molecule": 0.2, "mean_Å": 1.78}, "its N–H to the face's O": {"for_each_molecule": 0.2, "mean_Å": 2.17}}, "share_of_the_face_hidden_from_above": 0.81, "widest_opening_from_above_Å": 3.2, "widest_opening_with_one_missing_Å": 4.3, "energy_of_adding_the_first_eV": {"r²SCAN+rVV10": 0.11, "rev-vdW-DF2": 0.12, "optB88-vdW": -0.07, "HSE06-D3(BJ)": -0.05, "ωB97M-V": 0.0, "spread": "0.19 eV (173%)"}, "notes_on_the_results": {"doubts": ["By r²SCAN+rVV10 this form wouldn't be taken up in 100 s at 100 Pa and then stay for a second, between 100 and 300 °C, so the layer may not form.", "At 200 °C, with the inhibitor at 100 Pa and what it gives off at 0.1 Pa, this layer's free energy is about 0.4 eV a cell above that of a layer of 1 molecule, by r²SCAN+rVV10 and a lone molecule's thermal terms. So it would fill only with more of the inhibitor, or less of that gas."]}}}, "precursor_on_a_full_layer": {"TiN(100)": {"cell": "1.78 nm², with 264 atoms in the slab and its layer, 2×2 k-points and a cutoff of 510 eV", "not_searched": ["The clean face's reaction RuCp₂ → Ru(C₅H₅)* + C₅H₅* wasn't searched here."], "whole_molecule": {"shortest_distances_Å": {"its Ru to an inhibitor's H": 3.14}, "bader_charge_of_the_bound_molecule_e": 0.01, "binding_energy_eV": {"r²SCAN+rVV10": -0.56, "rev-vdW-DF2": -0.48, "optB88-vdW": -0.66, "spread": "0.18 eV (32%)"}, "vibrations": "estimated", "desorption": {"log10_prefactor_per_second_at_250_C": 16.3, "log10_rate_constant_per_second": {"r²SCAN+rVV10": [10.9, 12.0, 12.6], "rev-vdW-DF2": [11.9, 12.8, "at once"], "optB88-vdW": [9.7, 11.0, 11.9], "spread": [2.2, 1.8, null]}}}}, "SiO₂": "It wasn't calculated, since this layer isn't shown to stay at any of these temperatures, by any of the methods."}, "precursor_on_a_layer_with_one_molecule_missing": {"TiN(100)": {"cell": "1.78 nm², with 251 atoms in the slab and its layer, 2×2 k-points and a cutoff of 510 eV", "not_searched": ["The clean face's reaction RuCp₂ → Ru(C₅H₅)* + C₅H₅* wasn't searched here."], "whole_molecule": {"shortest_distances_Å": {"its C to the face's Ti": 2.9}, "height_of_its_Ru_above_the_undisturbed_layer's_highest_heavy_atom_Å": -1.2, "bader_charge_of_the_bound_molecule_e": 0.0, "binding_energy_eV": {"r²SCAN+rVV10": -1.36, "rev-vdW-DF2": -1.14, "optB88-vdW": -1.5, "spread": "0.36 eV (26%)"}, "vibrations": "estimated", "desorption": {"log10_prefactor_per_second_at_250_C": 16.3, "log10_rate_constant_per_second": {"r²SCAN+rVV10": [1.5, 4.3, 6.2], "rev-vdW-DF2": [4.0, 6.4, 8.0], "optB88-vdW": [-0.3, 2.9, 5.0], "spread": [4.3, 3.0]}}}, "fastest_reaction_by_r²SCAN+rVV10_at_250_C": {"equation": "RuCp₂ → C₁₀H₉Ru* + H*, by C–H scission, with the H going to an inhibitor's N", "doubts": ["Some of these results are doubtful; see the notes after them."], "sort": "scission of one of its C–H bonds at an inhibitor's N", "lengths_at_its_top_Å": {"C–H, parting": 1.5}, "reaction_energy_eV": {"r²SCAN+rVV10": -0.21, "rev-vdW-DF2": -0.05, "optB88-vdW": -0.38, "spread": "0.33 eV (157%)"}, "vibrations": "estimated", "log10_prefactor_per_second_at_250_C": 11.0, "notes_on_the_results": {"doubts": ["By r²SCAN+rVV10 at 250 °C its product mostly falls back, so its rate rests on the assumed further step, and would be higher if that is quicker.", "Its saddle wasn't followed down to the reactants and the products."]}}, "other_reactions": [{"equation": "RuCp₂ → C₁₀H₉Ru* + H*, by C–H scission, with the H going to the face's N", "r²SCAN+rVV10": {"reaction_energy_eV": 0.96}, "notes_on_the_results": {"doubts": ["At 250 °C its product mostly falls back."]}}]}, "SiO₂": "It wasn't calculated, since this layer isn't shown to stay at any of these temperatures, by any of the methods."}, "comparison": {"about": "These are calculated steps on ideal slabs, and no forecast of whether or where a film grows, even where the methods agree. A rule that we built on such steps called 22 of 50 published cases of selective deposition rightly (44%), where always saying “no selectivity” gets 25. What follows comes from the same states as the rates above. The precursor's uptake is how often an empty site gains it for at least a second. Where the bound molecule stays that long, every collision is assumed to count, less any that a calculated saddle before that state turns back. Otherwise it's the collisions times the chance of its likeliest reaction that leaves its central atom there. It has a range where a product can fall back or carry that atom off, or where the whole molecule, if it ignored its neighbours, would fill most sites but leaves within a second, as the further step that uses that state up takes a second or no time. Where r²SCAN+rVV10 has a by-product leave within that second, its calculated exit is the further step, and gives no range. By our own criterion the inhibitor stays where a lone molecule takes the layer's form within 100 s at 100 Pa, and then can't return to the gas within a second. A form that loses an H to a metal, or an acidic one to a bare metallic nitride's N or a metal's adsorbed O (whose hop to the metal is assumed), stays instead unless it's over 0.2 eV uphill in free energy, with that H adsorbed or gone as H₂ at 0.1 Pa, and always where we lack the H's energy. The layer is then taken to be complete, unless heat removes one of its molecules, or takes one over the top of a scission on a metal (other than a β hydrogen's), within a second, which may only thin it, and the precursor then has no rate. Nor has it where a form that wouldn't last crosses such a top, or loses one of two fragments other than H, sooner than it returns to the gas. Otherwise, where no form stays the surface is taken to be clean, though a few molecules may still break there, and where only another form does, whose layer wasn't calculated, the precursor has no rate. A layer is full by our own cut-off on what a further molecule gains, and a missing molecule's site is as it was before the inhibitor came. Further bonds, cross-links and reactions of a molecule's leftover ligands are left out, and only a few sorts of loss were searched. A form that has given off a by-product is assumed not to return, though on a hydroxylated oxide it might, by taking a neighbouring OH's proton.", "the_inhibitor's_fate": {"TiN(100)": {"note": "These leave out its decomposition, which has no calculated rate.", "r²SCAN+rVV10": ["stays unless it decomposes", "stays unless it decomposes", "stays unless it decomposes"], "rev-vdW-DF2": ["stays unless it decomposes", "stays unless it decomposes", "stays unless it decomposes"], "optB88-vdW": ["stays unless it decomposes", "stays unless it decomposes", "stays unless it decomposes"]}, "SiO₂": {"r²SCAN+rVV10": ["reacts too slowly to stay", "reacts too slowly to stay", "reacts too slowly to stay"], "rev-vdW-DF2": ["reacts too slowly to stay", "reacts too slowly to stay", "reacts too slowly to stay"], "optB88-vdW": ["reacts too slowly to stay", "reacts too slowly to stay", "reacts too slowly to stay"], "HSE06-D3(BJ)": ["reacts too slowly to stay", "reacts too slowly to stay", "reacts too slowly to stay"], "ωB97M-V": ["reacts too slowly to stay", "reacts too slowly to stay", "reacts too slowly to stay"]}}, "log10_of_the_precursor's_uptake_on_TiN(100)_over_that_on_SiO₂": {"without the inhibitor": {"r²SCAN+rVV10": ["0.6 to 11.5", "4.5 to 9.3", "3.1 to 7.2"], "rev-vdW-DF2": ["0.2 to 9.5", "3.5 to 7.5", "2.3 to 5.7"], "optB88-vdW": ["-2.6 to 6.6", "2.0 to 5.6", "1.1 to 4.1"], "spread": [3.7]}}, "at_250_C": {"the inhibitor": "By r²SCAN+rVV10, on TiN(100) the inhibitor stays unless it decomposes, and on SiO₂ it reacts too slowly to stay. On TiN(100) the layer's form lasts only if the H that it loses is carried off. On TiN(100) no rate is given for the layer's loss by heat. On SiO₂ the inhibitor would react in about 10^4.9 s, so a longer dose or a slightly lower barrier would leave some of it. On SiO₂ the inhibitor's own barrier is rough, as its top is no saddle.", "without the inhibitor": "By r²SCAN+rVV10, on TiN(100) the precursor is taken up by reacting (RuCp₂ → C₁₀H₉Ru* + H*, by C–H scission, on the face's metal atoms), at about 10^-6 s⁻¹, or at about 10^-1 s⁻¹ if the product of another path (RuCp₂ → C₁₀H₉Ru* + H*, by C–H scission, with the H going to the face's N), which can fall back, is used up at once. On TiN(100) that holds only if the H that it loses doesn't return. On SiO₂ the precursor is taken up by reacting (O–H* + RuCp₂ → O–Ru(C₅H₅)* + CpH), at under 10^-10 s⁻¹. Its calculated uptake is at least tenfold faster on TiN(100) by all 3 methods."}}, "run_times": {"about": "Measured hours of all the calculations that this pair draws on, most of which other records share. A card is a GPU.", "programs": ["dft", "dft", "PET-MAD-S 1.6.0", "simple-dftd3 1.7"], "r²SCAN+rVV10": {"core_hours": 1261.6, "card_hours": 0.26}, "rev-vdW-DF2": {"core_hours": 165.88}, "optB88-vdW": {"core_hours": 175.57}, "HSE06-D3(BJ)": {"core_hours": 2.73, "card_hours": 0.12}, "ωB97M-V": {"core_hours": 6.92, "card_hours": 0.25}, "searches, and other runs": {"core_hours": 755.03, "card_hours": 0.25}}}